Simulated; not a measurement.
{"formula": "PaCr2B6", "space_group": "Immm", "property": "optical response and colour of a metal", "method": {"name": "r²SCAN", "program": "dft", "known_error": "In our tests on 21 metals, its reflectance near 633 nm missed the measured one by 4 percentage points in the median, but by 19 to 28 in copper, TiN and AuAl₂, and in an earlier test by 38 in VN."}, "notes": ["The spectrum is that of independent particles, without local fields or spin–orbit coupling. The free electrons' damping isn't calculated, but taken as 0.1 eV. The transitions between bands are smeared by 0.1 eV, and their lifetimes, which would smooth peaks and dips, are left out.", "A reflectance is a flat surface's at normal incidence, and the colour is that of its mirror reflection in daylight. They and ε are means over polarisations. The film is free-standing and has that mean ε, and the sunlight is AM1.5G. The sphere is far smaller than the wavelength, and a value for a range is a mean over photon energy.", "Correlation, which makes the electrons of a narrow f band heavier, is left out, so the real plasma energies are probably lower. r²SCAN misplaces the f levels of Pa, so the transitions from or to them are unreliable.", "The lowest plasmon is taken as the first energy at which ε₁ rises through zero with an ε₂ under 2, or under 5 if that zero is sharp. The strongest peak of energy loss can lie far higher. Over 8 eV ε₁ often grazes zero, so the plasmon can be many eV wide, and another zero could have counted. Its energy hasn't been tested against measurement.", "The remaining notes are on the crystal's structure and ground state.", "Few compounds of Pa have been made, so a missing competing phase is likelier than usual.", "DFT can miss strong correlation in the 5f bands of protactinium, so the real states at the Fermi level may be quite different."], "values": {"unscreened_plasma_energy_of_free_electrons_eV": 3.62, "least_unscreened_plasma_energy_over_polarisations_eV": 2.72, "polarisation_of_plasmon_and_onset": "along c", "lowest_plasmon_eV": 21.19, "interband_onset_eV": null, "reflectance_percent": {"450 nm": 45, "550 nm": 56, "633 nm": 58, "650 nm": 58}, "permittivity_at_633_nm": {"ε1": -0.48, "ε2": 24}, "interband_ε2": {"0.5 eV": 46, "0.75 eV": 47, "1 eV": 56, "1.25 eV": 38, "1.5 eV": 28, "2 eV": 23, "3 eV": 14, "5 eV": 11}, "plasmonic_quality_−ε1/ε2_at_633_nm": 0.02, "colour_CIELAB": {"L*": 79, "a*": 0, "b*": 10, "C*": 10}, "sunlight_absorbed_by_an_opaque_piece_percent": 42, "daylight_through_a_10_nm_film_percent": 24, "width_of_hyperbolic_range_eV": 0.0, "absorption_of_a_small_sphere_in_water_um2_per_um3": {"400 to 700 nm": 15, "700 to 1350 nm": 4.3}, "mean_interband_ε2_from_800_to_2500_nm": 43}, "structure": {"cell": {"a": 3.053, "b": 6.44, "c": 8.287}, "sites": [["Pa", "2a", 0, 0, 0], ["Cr", "4j", 0.5, 0, 0.3444], ["B", "4h", 0, 0.1437, 0.5], ["B", "8l", 0, 0.239, 0.3046]], "relaxed_in": "r²SCAN", "starting_structure": "a calculated one, made by putting other elements into a structure from the Materials Project or the Crystallography Open Database and relaxing it with the learned potential PET-OMat"}, "ground_state": {"method": "r²SCAN", "program": "dft", "energy_above_hull_meV_per_atom": 0, "magnetic_order": "none"}, "notes_on_the_results": {"notes": ["The free electrons' plasma energy is 3.62 eV (3.8 along a, 2.7 along b and 4.2 along c). The plasmon is given for light polarised along c, where the crystal conducts best. That polarisation's ε₁ first rises through zero at 0.66 eV, but with an ε₂ of 43 that is too damped to count as a plasmon. The lowest zero that is sharp, or has little loss, is the plasmon at 21.19 eV.", "Up to 8 eV, the mean ε₂ of the transitions between bands has a local peak of 60 at 0.9 eV. For light polarised along c, the ε₂ of the transitions between bands is already over 1 at 0.3 eV, the lowest energy that is looked at, so no onset is given. A clear window, in which it stays under 1 just above the plasmon, is looked for only where the plasmon lies under 5 eV.", "At 633 nm, by axis, ε is 10 + 25i along a, −8.6 + 27i along b and −3.3 + 20i along c. Depending on the polarisation, it reflects 53% along a, 65% along b and 57% along c, a contrast of 11 points by the unrounded values.", "The absorption of a small sphere of it in water has no strong, clear peak between 0.5 and 5 eV, but rises to 41 μm² per μm³ by 5 eV. The sphere's plasmon needs ε₁ near −3.5 and a small ε₂.", "From 6.12 eV to 7.87 eV, ε₁ is negative for one polarisation and positive for another, and that is the widest of several such stretches. But to count as hyperbolic it has to be larger in size than ε₂ in both, and no such range is 0.05 eV wide. Within that stretch it comes nearest at 6.98 eV, where ε is −2.8 + 9.2i along a, 3.2 + 10i along b and 1.8 + 8.0i along c."]}, "run_times": {"this_property": ["r²SCAN single point with independent-particle optics (9 atoms, 864 k-points, 432-point k-mesh for the optics, 82 bands, k·p interpolation between the k-points): 33 s on 4 vCPUs (AMD EPYC)."]}}